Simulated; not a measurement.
{"formula": "La3SbTe2", "space_group": "P-3m1", "property": "relaxed structure and formation energy", "method": {"name": "r²SCAN+rVV10", "program": "dft"}, "notes": ["A learned potential took the relaxation's first steps, and DFT finished it. No distortion of lower symmetry was looked for, except any that an order of spins or orbitals brings, so the crystal may be unstable against one.", "The values with spin–orbit coupling rest on a further run, with no atom moved. All the others leave it out.", "The hull is built from a list of measured and predicted phases of these elements, in the same method. Most of those were relaxed by a learned potential and then loosely by DFT, which in a few left the potential's cell as it was.", "The states at the Fermi level are averaged over about 0.1 eV.", "A label such as La1 counts that element's sites, in the structure's order.", "The formation energy is relative to double hcp La, rhombohedral Sb and trigonal Te."], "structure": {"cell": {"a": 4.585, "c": 11.237}, "sites": [["La", "1a", 0, 0, 0], ["La", "2d", "1/3", "2/3", 0.3378], ["Sb", "1b", 0, 0, 0.5], ["Te", "2d", "1/3", "2/3", 0.8334]], "relaxed_in": "r²SCAN+rVV10", "before_relaxation": {"source": "a calculated one from the Open Quantum Materials Database", "space_group": "P-3m1", "cell": {"a": 4.599, "c": 11.256}, "sites": [["La", "1a", 0, 0, 0], ["La", "2d", "1/3", "2/3", 0.3374], ["Sb", "1b", 0, 0, 0.5], ["Te", "2d", "1/3", "2/3", 0.8336]]}}, "values": {"formation_energy_eV_per_atom": -1.762, "energy_above_hull_meV_per_atom": 7, "cohesive_energy_eV_per_atom": 5.18, "band_gap_eV": 0.0, "states_at_fermi_level_per_eV_per_atom": 0.52, "unenhanced_sommerfeld_coefficient_mJ_per_K2_per_mol_of_atoms": 1.23, "density_g_per_cm3": 6.44, "volume_Å3_per_atom": 34.09, "magnetic_order": "none", "formation_energy_with_spin_orbit_eV_per_atom": -1.759, "band_gap_with_spin_orbit_eV": 0.0, "states_at_fermi_level_with_spin_orbit_per_eV_per_atom": 0.53, "dimensions_of_bonding": 3, "is_polar": false, "nearest_neighbours_Å": {"La–Sb": 3.21, "La–Te": 3.24}, "neighbours": {"La1": "6 Te at 3.24 Å [LaTe₆ octahedron]", "La2": "3 Sb at 3.21 Å and 3 Te at 3.27 Å", "Sb": "6 La at 3.21 Å [octahedron]", "Te": "6 La (3 at 3.24 and 3 at 3.27 Å) [TeLa₆ octahedron]"}, "lowest_mixture_of_other_formulas": [{"formula": "La6SbTe5", "space_group": "C2/m", "share_of_atoms": 0.5, "formation_energy_eV_per_atom": -1.808, "structure_is_from": "Alexandria"}, {"formula": "La2SbTe", "space_group": "R-3m", "share_of_atoms": 0.5, "formation_energy_eV_per_atom": -1.725, "structure_is_by_analogy": true}], "energy_above_that_mixture_meV_per_atom": 5}, "notes_on_the_results": {"notes": ["Through its 6 Te, La1 shares edges with 12 La, and corners with 6 La (La–Te–La 179°). Through its 3 Te, La2 shares edges with 3 La, and corners with 9 La (La–Te–La 89 to 179°). That count leaves out Sb.", "The crystal lies 7 meV per atom above another structure of this formula, one from Alexandria in space group Immm. That structure has a formation energy of −1.768 eV per atom and 34.1 Å³ per atom, and is listed with 6 atoms in its primitive cell. On its own mesh of k-points, that structure's gap is zero in r²SCAN+rVV10.", "No lower state came from starting with parallel or opposed spins."], "on_the_method": {"known_error": "On compounds with a large volume per atom in our tests, it missed measured formation enthalpies by 0.06 eV per atom and volumes by 1.7% on average. Its competing phases and elements may have used any of our builds. Put on one zero, their energies agreed within 0.13 meV per atom in nine of ten, but about one magnetic run in fifty ended in another state."}}, "run_times": {"relaxation_and_ground_state": ["The learned potential PET-MAD, first guess at the structure, which DFT may not use (6 atoms): 12 s on 4 vCPUs (AMD EPYC).", "r²SCAN+rVV10 single point, 7 runs (6 atoms): from 6 s (256 k-points, light settings) to 14 s (605 k-points) on 4 vCPUs (AMD EPYC), summing to 69 s.", "r²SCAN+rVV10 single point, 3 runs (12 atoms, 128 k-points, spin-polarised, light settings): 8 to 10 s each on 16 vCPUs (AMD EPYC), summing to 28 s.", "r²SCAN+rVV10 relaxation, 2 runs (6 atoms, 4 steps): 8 s (243 k-points) and 11 s (605 k-points) on 16 vCPUs (AMD EPYC).", "r²SCAN+rVV10 single point with band energies (6 atoms, 243 k-points, bands at 139 k-points): 7 s on 16 vCPUs (AMD EPYC).", "r²SCAN+rVV10 single point with density of states (6 atoms, 144 k-points, 1,152-point k-mesh for the density of states): 9 s on 16 vCPUs (AMD EPYC).", "r²SCAN+rVV10+SOC single point with density of states (6 atoms, 144 k-points, 1,152-point k-mesh for the density of states): 19 s on 16 vCPUs (AMD EPYC).", "Together these used 27 vCPU-minutes."]}}